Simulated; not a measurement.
{"title": "SiHCl₃(g) → SiHCl₂* + Cl*, at the two atoms of one dimer (bare Si and bare C) on otherwise H-covered Si(001)-2×1", "sort": "dissociative adsorption", "process": "epitaxy on Si from the vapour, or its doping, pretreatment or contamination", "equation": "SiHCl₃(g) → SiHCl₂* + Cl*", "surface": "H-covered Si(001)-2×1: rows of dimers, eight to a cell. Each dangling bond bears H, except at the reacting site. The site is the two atoms of one dimer (Si and C), which are bare. What it costs to uncover a site isn't counted. In the equation, * marks a group on the surface.", "molecules": ["trichlorosilane"], "series": [{"series": "dissociative adsorption, as the site's atoms change (reaction: SiHCl₃(g) → SiHCl₂* + Cl*; crystal: Si; face: (001)-2×1; cover of the other sites: H; site: the two atoms of one dimer)", "what_changes": "the site's atoms", "here": "at the two atoms of one dimer (bare Si and bare C)"}, {"series": "dissociative adsorption, as the reaction changes (crystal: Si; face: (001)-2×1; cover of the other sites: H; at the two atoms of one dimer (bare Si and bare C))", "what_changes": "the reaction", "here": "SiHCl₃(g) → SiHCl₂* + Cl*"}], "method": {"slab": "The slab has 7 atomic layers, and was built at the bulk's r²SCAN+rVV10 lattice constants. Its lowest two layers are held, as is the underside's ending of H. The top's reconstruction and cover were chosen, and weren't tested against others. For this record DFT relaxed all but the 64 held atoms of the slab's 158 (Si₁₁₁CH₄₆), in a periodic cell of 15.37 by 15.37 Å at 90° (2.36 nm²) that is 27.5 Å high.", "dft": "Plane-wave PAW DFT in our DFT code, with a cutoff of 510 eV (around which the plane waves fade out), the single k-point (0.25, 0.25), Gaussian smearing of 0.02 eV and a dipole correction. Each gas is one molecule in a box, at the same cutoff. Structures were converged on r²SCAN+rVV10's own forces, to 0.03 eV/Å unless a doubt says otherwise, by our optimiser, in which a learned potential only chooses the next point. Each energy is then a single point with a search for lower electronic states, magnetic ones included. The values in HSE06-D3(BJ), rev-vdW-DF2, RPBE and ωB97M-V are such single points on r²SCAN+rVV10's structures, and not those methods' own minima or saddles. RPBE has no dispersion term, so can put a state that dispersion binds, as it does a large adsorbed molecule, far too high. The values on a finer k-mesh are single points on the same structures. VASP 6.6.1 repeated r²SCAN+rVV10's single points, with its own PAW datasets and a cutoff of 600 eV.", "search": "Paths were searched with the potential PET-MAD (PET-MAD-S 1.6, learned from r²SCAN without spin), with D3(BJ) added. From 2 choices of reacting atoms it relaxed 96 poses with the bonds half made, tried to climb from 6 of them to saddles, and drove the bonds from 10 other starts, and found 5 paths, repeats included. The choices were of these sorts: SiHCl₂ goes to the Si atom and Cl to the C atom; SiHCl₂ goes to the C atom and Cl to the Si atom. One of the lowest paths was then tried in DFT. Each saddle has a negative curvature in DFT, and was followed down on both sides. A lower path, or another reaction altogether, may exist. Any barrier between the gas and the path's start wasn't searched for in DFT.", "zero_point_terms": "They are harmonic, from the vibrations of 11 atoms at and around the reacting bonds, with all the others held. Each is for r²SCAN+rVV10's own states, and needn't suit a method whose value is between others.", "warnings": "The optimiser's points go through the program's interface for dynamics, which can warn of a trajectory's energy whenever the search jumps to an unrelated structure. A real change of electronic state at a given structure shows against its single point, and is then listed as a doubt."}, "known_errors": ["This sort of step missed our check against measurements. Against 3 measured activation energies of hydrides' and HCl's sticking on Si(001) and Ge(001), with zero-point terms added and the lowest of our mechanisms for each, r²SCAN+rVV10 was off by 0.33 eV on average (98% of their mean size), and too low in each. On the same structures the error was 0.26 eV (77%) in HSE06-D3(BJ), 0.21 eV (62%) in rev-vdW-DF2, 0.19 eV (57%) in RPBE. An apparent activation energy of sticking is only a rough measure of the saddle's energy from the gas.", "In 94 random steps of this kind, a second search with two to four times the tries found a path more than 0.1 eV lower, or one with no barrier, in 6, where barriers averaged 1.0 eV. Six slower ones hadn't ended, and neither search can find a mechanism that wasn't among its routes.", "On our structures, mostly of non-metals, VASP's single points repeated 133 of r²SCAN+rVV10's barriers to 0.008 eV on average (1% of their mean size), and 159 reaction energies to 0.012 eV (1%). A finer k-mesh moved such values by under 0.01 eV on average (under 1%), and by 0.17 eV at most.", "Energies are electronic ones, extrapolated to no smearing, with no zero-point, thermal or entropy terms and no spin–orbit coupling. They hold for this slab and coverage, and the slab's size wasn't varied for this case."], "reacting_bonds": {"site_and_mechanism": "SiHCl₂ goes to the C atom and Cl to the Si atom", "bonds_to_form": ["Si159–C12", "Cl160–Si11"], "bonds_to_break": ["Si159–Cl160"]}, "outcome": "One saddle was found on the path.", "values": [{"quantity": "barrier", "definition": "The energy of the saddle less that of the path's start.", "eV": {"r²SCAN+rVV10": 0.26, "HSE06-D3(BJ)": 0.14, "rev-vdW-DF2": 0.24, "RPBE": 0.41, "ωB97M-V": 0.22, "r²SCAN+rVV10 on a finer k-mesh": 0.26, "r²SCAN+rVV10 in VASP": 0.27}, "agreement": "The slab's 4 methods with dispersion span 0.12 eV, or 46% of r²SCAN+rVV10's value.", "zero_point_term_to_add_eV": {"r²SCAN+rVV10": -0.01}}, {"quantity": "saddle's energy from the gas", "definition": "The energy of the saddle less that of the reactants apart. It's negative where the saddle lies below the gas's level.", "eV": {"r²SCAN+rVV10": -0.13, "HSE06-D3(BJ)": -0.42, "rev-vdW-DF2": -0.16, "RPBE": 0.65, "ωB97M-V": -0.29, "r²SCAN+rVV10 on a finer k-mesh": -0.13, "r²SCAN+rVV10 in VASP": -0.14}, "agreement": "The slab's 4 methods with dispersion agree on the sign, and span 0.29 eV, or 223% of r²SCAN+rVV10's value. RPBE, without dispersion, has the opposite sign to r²SCAN+rVV10.", "zero_point_term_to_add_eV": {"r²SCAN+rVV10": 0.0}}, {"quantity": "reverse barrier", "definition": "The energy of the saddle less that of the path's end.", "eV": {"r²SCAN+rVV10": 2.37, "HSE06-D3(BJ)": 2.41, "rev-vdW-DF2": 2.21, "RPBE": 1.93, "ωB97M-V": 2.53, "r²SCAN+rVV10 on a finer k-mesh": 2.36, "r²SCAN+rVV10 in VASP": 2.38}, "agreement": "The slab's 4 methods with dispersion span 0.32 eV, or 14% of r²SCAN+rVV10's value.", "zero_point_term_to_add_eV": {"r²SCAN+rVV10": -0.04}}, {"quantity": "largest rise", "definition": "Each method's own largest rise from one state to a later one, between the reactants and the products, among the states that it calculated. In r²SCAN+rVV10 it's from the path's start to the saddle.", "eV": {"r²SCAN+rVV10": 0.26, "HSE06-D3(BJ)": 0.14, "rev-vdW-DF2": 0.24, "RPBE": 0.65, "ωB97M-V": 0.22, "r²SCAN+rVV10 on a finer k-mesh": 0.26, "r²SCAN+rVV10 in VASP": 0.27}, "agreement": "The slab's 4 methods with dispersion span 0.12 eV, or 46% of r²SCAN+rVV10's value.", "zero_point_term_to_add_eV": {"r²SCAN+rVV10": -0.01}}, {"quantity": "adsorption energy", "definition": "The energy of the path's start less that of the reactants apart. It's negative where the gas binds, before it reacts. Only places near the reacting sites were searched.", "eV": {"r²SCAN+rVV10": -0.39, "HSE06-D3(BJ)": -0.56, "rev-vdW-DF2": -0.39, "RPBE": 0.24, "ωB97M-V": -0.51, "r²SCAN+rVV10 on a finer k-mesh": -0.39, "r²SCAN+rVV10 in VASP": -0.41}, "agreement": "The slab's 4 methods with dispersion agree on the sign, and span 0.17 eV, or 44% of r²SCAN+rVV10's value. RPBE, without dispersion, has the opposite sign to r²SCAN+rVV10.", "zero_point_term_to_add_eV": {"r²SCAN+rVV10": 0.01}}, {"quantity": "reaction energy", "definition": "The energy of the path's end less that of the reactants apart. It's negative where the step releases energy. The product is the minimum in which this path ends, and may not be the lowest.", "eV": {"r²SCAN+rVV10": -2.5, "HSE06-D3(BJ)": -2.84, "rev-vdW-DF2": -2.37, "RPBE": -1.28, "ωB97M-V": -2.82, "r²SCAN+rVV10 on a finer k-mesh": -2.5, "r²SCAN+rVV10 in VASP": -2.52}, "agreement": "The slab's 4 methods with dispersion agree on the sign, and span 0.47 eV, or 19% of r²SCAN+rVV10's value. RPBE, without dispersion, has the same sign as r²SCAN+rVV10.", "zero_point_term_to_add_eV": {"r²SCAN+rVV10": 0.04}}], "rate_constants": {"about": "log₁₀ of rates in s⁻¹ over one saddle at one site, by harmonic transition-state theory. Each takes its method's energies, and r²SCAN+rVV10's quantum vibrations of the atoms that the zero-point terms cover, with those under 50 cm⁻¹ raised to that. The spread is that of the methods with dispersion. It isn't the whole error, since tunnelling, other paths, anharmonic motion and the other atoms' entropy are left out. None is given where a barrier is too low for the theory, or from a molecule that the method binds by under 3kT. They haven't been checked against measurements, and aren't rates of growth or etching.", "tables": [{"of": "From the gas over the saddle. It's for a free site and an ideal gas at 1 Torr, and holds while adsorbed molecules mostly desorb again. None is given where they would mostly fill the site.", "rates": [{"celsius": 400, "log10_per_second": {"r²SCAN+rVV10": 1.7, "HSE06-D3(BJ)": 3.8, "rev-vdW-DF2": 1.8, "RPBE": -4.2, "ωB97M-V": 2.9}, "spread_in_decades": 2.1}, {"celsius": 600, "log10_per_second": {"r²SCAN+rVV10": 1.7, "HSE06-D3(BJ)": 3.3, "rev-vdW-DF2": 1.8, "RPBE": -2.8, "ωB97M-V": 2.6}, "spread_in_decades": 1.6}, {"celsius": 800, "log10_per_second": {"r²SCAN+rVV10": 1.7, "HSE06-D3(BJ)": 3.1, "rev-vdW-DF2": 1.8, "RPBE": -2.0, "ωB97M-V": 2.4}, "spread_in_decades": 1.4}, {"celsius": 1000, "log10_per_second": {"r²SCAN+rVV10": 1.7, "HSE06-D3(BJ)": 2.9, "rev-vdW-DF2": 1.8, "RPBE": -1.4, "ωB97M-V": 2.4}, "spread_in_decades": 1.2}]}, {"of": "From the path's start over the saddle. The molecule can desorb instead, so this doesn't rank gases by how readily they react.", "rates": [{"celsius": 400, "log10_per_second": {"r²SCAN+rVV10": 10.1, "HSE06-D3(BJ)": 11.0, "rev-vdW-DF2": 10.2, "RPBE": null, "ωB97M-V": 10.4}, "spread_in_decades": 0.9}, {"celsius": 600, "log10_per_second": {"r²SCAN+rVV10": 10.5, "HSE06-D3(BJ)": 11.2, "rev-vdW-DF2": 10.6, "RPBE": null, "ωB97M-V": 10.7}, "spread_in_decades": 0.7}, {"celsius": 800, "log10_per_second": {"r²SCAN+rVV10": 10.8, "HSE06-D3(BJ)": 11.4, "rev-vdW-DF2": 10.9, "RPBE": null, "ωB97M-V": 11.0}, "spread_in_decades": 0.6}, {"celsius": 1000, "log10_per_second": {"r²SCAN+rVV10": 11.0, "HSE06-D3(BJ)": 11.4, "rev-vdW-DF2": 11.1, "RPBE": null, "ωB97M-V": 11.1}, "spread_in_decades": 0.4}]}, {"of": "Backwards from the path's end over the saddle.", "rates": [{"celsius": 400, "log10_per_second": {"r²SCAN+rVV10": -4.2, "HSE06-D3(BJ)": -4.5, "rev-vdW-DF2": -3.0, "RPBE": -0.9, "ωB97M-V": -5.4}, "spread_in_decades": 2.4}, {"celsius": 600, "log10_per_second": {"r²SCAN+rVV10": -0.1, "HSE06-D3(BJ)": -0.4, "rev-vdW-DF2": 0.7, "RPBE": 2.4, "ωB97M-V": -1.1}, "spread_in_decades": 1.8}, {"celsius": 800, "log10_per_second": {"r²SCAN+rVV10": 2.4, "HSE06-D3(BJ)": 2.2, "rev-vdW-DF2": 3.1, "RPBE": 4.5, "ωB97M-V": 1.6}, "spread_in_decades": 1.5}, {"celsius": 1000, "log10_per_second": {"r²SCAN+rVV10": 4.1, "HSE06-D3(BJ)": 4.0, "rev-vdW-DF2": 4.8, "RPBE": 5.9, "ωB97M-V": 3.5}, "spread_in_decades": 1.3}]}]}, "states": {"about": "All of these are r²SCAN+rVV10's, unless a key names another method. An atom's number is its place in the cell, and a bonded neighbour is any atom within about 1.3 times the sum of the covalent radii, which at a saddle can be a mere contact. Energies count from the surface before the step, with any arriving gas far away. An imaginary wavenumber is from DFT's curvature along a direction that the optimiser's model gave, so its size is a lower limit. Stiff vibrations are the harmonic ones above 1300 cm⁻¹, of the atoms around the reacting bonds alone. Bader's charges are left out where their basins were doubtful, and on a slab with covalent bonds between like atoms, where their signs can mislead. Löwdin's are on another scale, and are too positive by the electrons that their orbitals miss, as their mean shows. A slab's gap and edges are those of the whole thin slab at its k-points, surface states and underside included, so they aren't the material's own. Those points omit Γ, so they can overstate even the slab's gap, and serve only to compare states. Where a molecule has no bound empty level, its LUMO is a state of its box. The dipole is the whole cell's, and is positive where its positive end is on top.", "in_order": [{"state": "the surface before the step", "is": "a minimum", "bonded_neighbours_Å": {"Si11": "C12 1.79, Si23 2.34, Si27 2.34", "C12": "Si11 1.79, Si28 1.89, Si24 1.89"}, "loewdin_charges_e": {"Si11": 0.46, "C12": -0.83, "mean of all atoms": 0.04}, "gap_eV": {"r²SCAN+rVV10": 1.52, "HSE06-D3(BJ)": 1.97}, "band_edges_from_the_vacuum_eV": {"r²SCAN+rVV10": {"highest_filled": -5.18, "lowest_empty": -3.67}, "HSE06-D3(BJ)": {"highest_filled": -5.4, "lowest_empty": -3.43}}, "dipole_e_Å": 0.22}, {"state": "the arriving gas", "is": "a molecule of SiHCl₃", "lengths_Å": {"Si159–Cl160": 2.03}, "stiff_vibrations_per_cm": [2303], "bonded_neighbours_Å": {"Si159": "H163 1.47, Cl162 2.03, Cl160 2.03, Cl161 2.03", "Cl160": "Si159 2.03"}, "loewdin_charges_e": {"Si159": 1.09, "Cl160": -0.22, "mean of all atoms": 0.07}, "homo_lumo_gap_eV": {"r²SCAN+rVV10": 7.45, "HSE06-D3(BJ)": 8.21}}, {"state": "the path's start", "is": "a minimum", "energy_eV": -0.39, "lengths_Å": {"Si159–C12": 3.6, "Cl160–Si11": 3.65, "Si159–Cl160": 2.04}, "stiff_vibrations_per_cm": [2309], "bonded_neighbours_Å": {"Si11": "C12 1.79, Si27 2.33, Si23 2.33", "C12": "Si11 1.79, Si24 1.89, Si28 1.89", "Si159": "H163 1.46, Cl162 2.03, Cl161 2.03, Cl160 2.04", "Cl160": "Si159 2.04"}, "loewdin_charges_e": {"Si11": 0.46, "C12": -0.84, "Si159": 1.07, "Cl160": -0.21, "mean of all atoms": 0.04}, "gap_eV": {"r²SCAN+rVV10": 1.54, "HSE06-D3(BJ)": 2.0}, "dipole_e_Å": 0.15}, {"state": "the saddle", "is": "a saddle", "energy_eV": -0.13, "lengths_Å": {"Si159–C12": 2.81, "Cl160–Si11": 2.54, "Si159–Cl160": 2.13}, "angles_deg": {"Cl160–Si159–C12": 79, "Si159–Cl160–Si11": 92}, "imaginary_wavenumber_per_cm": 146, "stiff_vibrations_per_cm": [2325], "bonded_neighbours_Å": {"Si11": "C12 1.83, Si27 2.35, Si23 2.36, Cl160 2.54", "C12": "Si11 1.83, Si24 1.90, Si28 1.90", "Si159": "H163 1.46, Cl161 2.03, Cl162 2.06, Cl160 2.13", "Cl160": "Si159 2.13, Si11 2.54"}, "loewdin_charges_e": {"Si11": 0.56, "C12": -0.93, "Si159": 1.04, "Cl160": -0.12, "mean of all atoms": 0.04}, "gap_eV": {"r²SCAN+rVV10": 1.69, "HSE06-D3(BJ)": 2.16}, "dipole_e_Å": 0.1}, {"state": "the path's end", "is": "a minimum", "energy_eV": -2.5, "lengths_Å": {"Si159–C12": 1.86, "Cl160–Si11": 2.1, "Si159–Cl160": 3.25}, "stiff_vibrations_per_cm": [2278], "bonded_neighbours_Å": {"Si11": "C12 2.00, Cl160 2.10, Si27 2.36, Si23 2.36", "C12": "Si159 1.86, Si28 1.99, Si11 2.00, Si24 2.01", "Si159": "H163 1.47, C12 1.86, Cl162 2.05, Cl161 2.06", "Cl160": "Si11 2.10"}, "loewdin_charges_e": {"Si11": 0.61, "C12": -0.89, "Si159": 1.02, "Cl160": -0.24, "mean of all atoms": 0.04}, "gap_eV": {"r²SCAN+rVV10": 1.87, "HSE06-D3(BJ)": 2.33}, "dipole_e_Å": -0.02}]}, "structures": {"about": "Positions in Å of the reacting groups and the atoms that hold them, with the vacuum along +z. The slab is periodic in its plane, so two bonded atoms may be printed a cell apart. The minima and saddles are r²SCAN+rVV10's.", "the path's start": "Si11 8.89 7.69 14.39; C12 10.68 7.69 14.31; Si23 7.84 5.71 13.74; Si24 11.33 6.00 13.77; Si27 7.84 9.67 13.74; Si28 11.33 9.38 13.78; Si159 10.97 7.57 17.90; Cl160 9.49 8.96 17.75; Cl161 12.72 8.34 17.20; Cl162 11.20 7.08 19.85; H163 10.60 6.37 17.14", "the saddle": "Si11 8.92 7.71 14.48; C12 10.74 7.68 14.47; Si23 7.85 5.73 13.77; Si24 11.34 6.02 13.77; Si27 7.85 9.66 13.71; Si28 11.34 9.35 13.79; Si159 10.81 7.36 17.25; Cl160 8.82 8.08 17.00; Cl161 12.33 8.71 17.13; Cl162 10.70 6.99 19.28; H163 11.00 6.04 16.67", "the path's end": "Si11 8.70 7.69 14.75; C12 10.70 7.66 14.69; Si23 7.83 5.75 13.71; Si24 11.29 5.99 13.76; Si27 7.84 9.62 13.70; Si28 11.31 9.36 13.83; Si159 11.26 7.36 16.44; Cl160 8.04 7.73 16.74; Cl161 13.22 6.72 16.43; Cl162 11.21 8.99 17.66; H163 10.51 6.27 17.08"}, "run_times": ["relaxations with the learned potential PET-MAD and D3(BJ) (158 atoms): 36 s on 8 vCPUs (AMD EPYC).", "search for the step's paths with the learned potential PET-MAD and D3(BJ) (163 atoms): 2,853 s on 16 vCPUs (Intel Xeon).", "r²SCAN+rVV10 relaxation in our DFT code, with the learned potential PET-MAD choosing the steps, 4 runs (158 to 163 atoms): 118 to 257 s each on 16 vCPUs (AMD EPYC, Intel Xeon).", "r²SCAN+rVV10 single point in our DFT code, with a search for lower electronic states, 7 runs (158 to 163 atoms): 171 to 313 s each on 16 vCPUs (AMD EPYC, Intel Xeon).", "r²SCAN+rVV10 relaxation of a molecule in our DFT code, with the learned potential PET-MAD choosing the steps (5 atoms): 15 s on 8 vCPUs (AMD EPYC).", "r²SCAN+rVV10 single point of a molecule in our DFT code, with a search for lower electronic states, 2 runs (5 atoms): 18 to 27 s each on 8 vCPUs (AMD EPYC).", "r²SCAN+rVV10 search for saddles and their ends in our DFT code, with the learned potential PET-MAD choosing the steps (163 atoms): 811 s on 16 vCPUs (AMD EPYC).", "rev-vdW-DF2 single point of a molecule in our DFT code, with a search for lower electronic states (5 atoms): 12 s on 8 vCPUs (AMD EPYC).", "RPBE single point of a molecule in our DFT code, with a search for lower electronic states (5 atoms): 7 s on 8 vCPUs (AMD EPYC).", "HSE06-D3(BJ) single point of a molecule in our DFT code, with a search for lower electronic states (5 atoms): 16 s on 8 vCPUs (AMD EPYC).", "ωB97M-V single point of a molecule in our DFT code, with a search for lower electronic states (5 atoms): 86 s on 8 vCPUs (AMD EPYC).", "rev-vdW-DF2 single point in our DFT code, with a search for lower electronic states (158 atoms): 68 s on 16 vCPUs (AMD EPYC).", "RPBE single point in our DFT code, with a search for lower electronic states (158 atoms): 51 s on 16 vCPUs (AMD EPYC).", "HSE06-D3(BJ) single point in our DFT code, with a search for lower electronic states (158 atoms): 23 s on one H200.", "ωB97M-V single point in our DFT code, with a search for lower electronic states (158 atoms): 81 s on one H200.", "r²SCAN+rVV10 single point in our DFT code, with a search for lower electronic states (158 atoms): 480 s on 32 vCPUs (Intel Xeon).", "rev-vdW-DF2 single points on 3 structures in our DFT code, with a search for lower electronic states (163 atoms): 338 s on 16 vCPUs (AMD EPYC).", "RPBE single points on 3 structures in our DFT code, with a search for lower electronic states (163 atoms): 260 s on 16 vCPUs (AMD EPYC).", "HSE06-D3(BJ) single points on 3 structures in our DFT code, with a search for lower electronic states (163 atoms): 60 s on one H200.", "ωB97M-V single points on 3 structures in our DFT code, with a search for lower electronic states (163 atoms): 232 s on one H200.", "r²SCAN+rVV10 single points on 3 structures in our DFT code, with a search for lower electronic states (163 atoms): 1,116 s on 32 vCPUs (Intel Xeon).", "r²SCAN+rVV10 force constants by finite differences in our DFT code, 4 runs (158 to 163 atoms): 374 to 1,271 s each on 16 vCPUs (AMD EPYC).", "r²SCAN+rVV10 force constants by finite differences in our DFT code (5 atoms): 65 s on 8 vCPUs (AMD EPYC)."]}